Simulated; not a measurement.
{"property": "formation energy and charge levels of a defect in a 2D semiconductor or insulator", "host": "monolayer SnS (puckered)", "formula": "SnS", "defect": "In on a site of Sn beside an adatom of H", "symbol": "In_Sn–H_ad", "series": ["Atoms on a site of Sn, beside an adatom of H, in monolayer SnS, with what is put in changing", "Monolayers with In on the site of a cation beside H as an adatom, with the host changing"], "method": "Plane-wave PAW DFT in our DFT code, on a free-standing monolayer that repeats only in its plane, with no symmetry and no vibrations. r²SCAN+rVV10 made 113 rough relaxations in a cell of 48 sites at one k-point, from different sites, remade bonds, random moves and net spins, and from the lowest neutral shapes among 120 relaxations in a learned potential. The search had no starts from the learned potential PET-MAD. In 3,051 other cases its starts gave a neutral form over 0.1 eV (4% of a typical gap) below the other first starts' in 1.0%, and such a form of another defect in 2.4%. That test covered only neutral states. r²SCAN+rVV10 relaxed the lowest few at each charge in the main cell of 100 sites at Γ, and HSE06, which has no dispersion here, relaxed the lowest few of those, and each charge's shape at the next. r²SCAN+rVV10 also tried HSE06's lowest. rev-vdW-DF2 relaxed only r²SCAN+rVV10's lowest, or failing that HSE06's. Each of these three functionals has its own lattice, which is held. Forces were brought under 0.025 eV/Å. The charges from −2 to +2 were tried. The screened hybrid is a single point on HSE06's structure. It is r²SCAN with a share of exact exchange that follows the sheet's calculated screening, from 10% at short range to 100% at long range. Spin–orbit coupling is only in the values that name it, which are single points with any moment along the normal. Each listed charge's lowest state in the main cell was tested by our DFT code's search for lower electronic states. A charged cell is corrected to a lone defect by our own form of the dielectric-slab correction (after Komsa and others, Phys. Rev. X 4, 031044), with r²SCAN+rVV10's static polarisabilities and the far atoms' potentials.", "lab_check_and_known_error": "This kind missed its lab check for levels, sites and ionisation energies, and passed it for the type of doping. The levels were measured by tunnelling in Mo and W dichalcogenides on substrates, while these sheets are free, and are themselves uncertain by 0.1 to 0.35 eV. With spin–orbit shifts added, HSE06's one-electron levels missed 21 measured depths by 0.30 eV on average (14% of the gap, against a mark of 10%), mostly by being shallower, and ordered 87% of clearly different pairs rightly. Its charge transition levels missed 12 by 0.29 eV (15%), the screened hybrid's by 0.27 (14%), and both ordered only 55% rightly. HSE06 had the measured type of doping in 24 of 26 cases, and the site, shape or spin in 10 of 14, some of them measured on thicker crystals, and two hosts' ionisation energies missed by 3% on average. Before doubtful measurements were set aside those were 25 of 29, 10 of 15 and, for three hosts, 6%. No formation energy was checked against a measurement. In r²SCAN+rVV10, and mostly in Mo and W dichalcogenides, a cell about twice as large moved formation energies and levels by 0.02 eV on average (under 1% of the mean energy or gap), though a shallow carrier's can move by 0.2. In that functional VASP repeated 49 formation energies to 0.02 eV on average (0.7% of their mean size), and 99 levels to under 0.01 eV (0.3% of the gap). In 59 cases from across this kind, a search with three times the starts found an HSE06 state that was over 0.1 eV lower (4% of a typical gap) at 10 of 195 charges, by up to 0.85 eV, though at none in a Mo or W dichalcogenide.", "definitions": "A defect counts as named while its guests stay near their sites and no other atom leaves its own by most of a bond. Other defects of the same atoms, such as swaps, weren't searched in full. Charge transition levels are thermodynamic, between the lowest shapes and spins found at each charge, and include the weakly screened energy of charging a sheet in vacuum. Of the band gaps, only the screened hybrid's and G₀W₀'s have that energy too, so a level just beyond another method's edge (a negative depth) can be inside a free sheet's gap. The screened hybrid's depths can be a few tenths of an eV too large, as its gap is mostly wider than G₀W₀'s and lacks spin–orbit coupling. A substrate or a dielectric would narrow the gap, and make donors and acceptors shallower. A carrier spreads over the cell if its mean weight on the outer half of the atoms is over 60% of that on all. A charge that is only such a carrier isn't counted, and a method that doesn't hold a charge has no value for its levels. A defect that is positive at mid-gap acts as a donor, and one that is negative as an acceptor, while a neutral one may still be a deep trap. There two charges are given where a level lies within 0.1 eV, and a neutral defect's spread carrier counts as given up. The screening length is 2π times the in-plane polarisability. One-electron levels are Kohn–Sham eigenvalues above that method's valence band, aligned by the far atoms with no charge correction. They're among the ten bands on either side of the last filled one, less those that spread over the cell. Without spin or spin–orbit coupling each holds two electrons. HSE06's solid reservoirs have r²SCAN+rVV10's cells, which are scaled to its own minimum unless they hold layers, chains or molecules. In a limit that is rich in one of the host's elements, the monolayer sets the other's, and no further compound is considered. A method in which the monolayer is unstable against its elements has no such limits. Heights count from the bent sheet, and nearest atoms are in Å from the defect's middle, with z along the normal. Moments are Hirshfeld's. A small v is a vacancy.", "notes": ["In_Sn–H_ad(+2) fits the model of its charge poorly, so its correction is less sure.", "In_Sn–H_ad(-2) bends or strains the whole cell, so its energy depends on the cell's size.", "In_Sn–H_ad(-2) fits the model of its charge poorly, so its correction is less sure.", "In the screened hybrid the charge -2 is stable over less than 0.15 eV, which is within the method's error."], "host_values": {"lattice_constants_Å": {"HSE06": [3.965, 4.439], "r²SCAN+rVV10": [3.959, 4.353], "rev-vdW-DF2": [4.053, 4.243]}, "bonds_in_HSE06_Å": {"Sn–S": [2.57, 2.66]}, "band_gap_eV": {"HSE06": 2.23, "screened hybrid": 3.08, "r²SCAN+rVV10": 1.87, "rev-vdW-DF2": 1.51, "r²SCAN+rVV10 with spin–orbit coupling": 1.79, "G₀W₀ from r²SCAN, on HSE06's structure": 3.07}, "valence_band_from_the_vacuum_eV": {"HSE06": -5.21, "screened hybrid": -5.67, "r²SCAN+rVV10": -4.95, "rev-vdW-DF2": -4.79, "r²SCAN+rVV10 with spin–orbit coupling": -4.96}, "static_screening_length_in_r²SCAN+rVV10_Å": 79.6, "carriers_trapped_by_the_perfect_sheet": {"about": "In the same cells and methods, the sheet with no defect was searched for a pair of holes or of electrons that traps itself, from joined atoms and broken bonds, and in HSE06 for a single carrier, from a few distortions. A positive depth means that they are lower trapped than in the band, and a negative one that the state is metastable. No barrier to trapping was calculated, and none of this was checked against a measurement.", "states": [{"carriers": "an electron", "structure_in_HSE06": "Of the host's atoms, these have drawn together: S–Sn from 3.37 to 2.67 Å. Of the host's atoms, these have drawn apart: S–Sn from 2.66 to 3.12 Å, S–Sn from 2.66 to 3.15 Å and S–Sn from 2.66 to 3.26 Å. The sheet bends by 0.3 Å across the cell. The largest moment is 0.31 μB, on Sn.", "transition": "(0/-1)", "below_the_conduction_band_eV": {"HSE06": -0.44, "screened hybrid": -0.01}}, {"carriers": "two electrons", "structure_in_HSE06": "Of the host's atoms, these have drawn together: S–Sn from 3.37 to 2.61 Å, S–Sn from 3.37 to 2.69 Å, S–Sn from 3.37 to 2.75 Å and Sn–Sn from 4.16 to 3.01 Å. Of the host's atoms, these have drawn apart: S–Sn from 2.66 to 3.18 Å, S–Sn from 2.66 to 3.24 Å and S–Sn from 2.66 to 3.52 Å. The sheet bends by 0.4 Å across the cell.", "transition": "(0/-2)", "below_the_conduction_band_eV": {"HSE06": -0.16, "screened hybrid": 0.28, "r²SCAN+rVV10": -0.3}}, {"carriers": "a hole", "structure_in_HSE06": "No bond is made or broken. The sheet bends by 0.2 Å across the cell. The largest moment is 0.32 μB, on Sn.", "transition": "(+1/0)", "above_the_valence_band_eV": {"HSE06": -0.15, "screened hybrid": 0.23}}, {"carriers": "two holes", "structure_in_HSE06": "Of the host's atoms, these have drawn together: S–Sn from 3.37 to 2.60 Å (×2). Of the host's atoms, these have drawn apart: S–Sn from 2.66 to 3.47 Å (×2). The sheet bends by 0.5 Å across the cell.", "transition": "(+2/0)", "above_the_valence_band_eV": {"HSE06": -0.08, "screened hybrid": 0.26, "r²SCAN+rVV10": -0.36}}]}, "formation_energy_eV_per_formula_unit": {"HSE06": -0.82, "r²SCAN+rVV10": -0.77, "rev-vdW-DF2": -0.83}}, "formation_energy_when_neutral_eV": {"from solid In (I4/mmm), H₂ gas and α-Sn": {"HSE06": -0.07, "r²SCAN+rVV10": -0.11, "rev-vdW-DF2": 0.29}, "on the two limits": "They are lower bounds, since a guest's own compounds with the host's elements may form first, which can raise them by several eV.", "Sn-rich, with In from solid In (I4/mmm) and H from H₂ gas": {"HSE06": -0.07, "r²SCAN+rVV10": -0.11, "rev-vdW-DF2": 0.29}, "S-rich, with In from solid In (I4/mmm) and H from H₂ gas": {"HSE06": -0.89, "r²SCAN+rVV10": -0.88, "rev-vdW-DF2": -0.54}}, "energy_to_part_it_into_its_two_neutral_defects_eV": {"HSE06": 1.94, "r²SCAN+rVV10": 1.79, "rev-vdW-DF2": 1.58}, "charge_with_the_Fermi_level_at_mid_gap": {"HSE06": "0", "screened hybrid": "0", "r²SCAN+rVV10": "0", "rev-vdW-DF2": "0"}, "charges_stable_within_the_gap": {"HSE06": [2, 0], "screened hybrid": [2, 0, -2]}, "charge_transition_levels": [{"transition": "(+2/+1)", "caution": "Some of these results are doubtful; see the notes after them.", "from_the_vacuum_eV": {"HSE06": -4.55, "screened hybrid": -4.71, "r²SCAN+rVV10": -4.63, "rev-vdW-DF2": -4.56, "r²SCAN+rVV10 with spin–orbit coupling": -4.64}, "above_the_valence_band_eV": {"HSE06": 0.66, "screened hybrid": 0.96, "r²SCAN+rVV10": 0.33, "rev-vdW-DF2": 0.23, "r²SCAN+rVV10 with spin–orbit coupling": 0.32}, "below_the_conduction_band_eV": {"HSE06": 1.57, "screened hybrid": 2.12, "r²SCAN+rVV10": 1.54, "rev-vdW-DF2": 1.28, "r²SCAN+rVV10 with spin–orbit coupling": 1.46}, "notes_on_the_results": {"caution": ["At the charge +1 the carrier is lower when spread over the cell in HSE06 and r²SCAN+rVV10, where a higher state that holds it is counted. In HSE06 the charge +1 is never the lowest (negative U)."]}}, {"transition": "(+1/0)", "caution": "Some of these results are doubtful; see the notes after them.", "from_the_vacuum_eV": {"HSE06": -5.51, "screened hybrid": -5.63, "r²SCAN+rVV10": -5.57, "rev-vdW-DF2": -5.35, "r²SCAN+rVV10 with spin–orbit coupling": -5.58}, "above_the_valence_band_eV": {"HSE06": -0.3, "screened hybrid": 0.04, "r²SCAN+rVV10": -0.62, "rev-vdW-DF2": -0.56, "r²SCAN+rVV10 with spin–orbit coupling": -0.62}, "below_the_conduction_band_eV": {"HSE06": 2.53, "screened hybrid": 3.04, "r²SCAN+rVV10": 2.49, "rev-vdW-DF2": 2.06, "r²SCAN+rVV10 with spin–orbit coupling": 2.41}, "notes_on_the_results": {"caution": ["In HSE06 and the screened hybrid the perfect sheet's own level for trapped holes is deeper than this one or within 0.2 eV of it, so in this step the defect holds them little better, if at all. At the charge +1 the carrier is lower when spread over the cell in HSE06 and r²SCAN+rVV10, where a higher state that holds it is counted. In HSE06 the charge +1 is never the lowest (negative U)."]}}, {"transition": "(0/-1)", "caution": "Some of these results are doubtful; see the notes after them.", "from_the_vacuum_eV": {"HSE06": -2.38, "screened hybrid": -2.45, "r²SCAN+rVV10": -2.45, "r²SCAN+rVV10 with spin–orbit coupling": -2.46}, "above_the_valence_band_eV": {"HSE06": 2.83, "screened hybrid": 3.22, "r²SCAN+rVV10": 2.51, "r²SCAN+rVV10 with spin–orbit coupling": 2.5}, "below_the_conduction_band_eV": {"HSE06": -0.6, "screened hybrid": -0.14, "r²SCAN+rVV10": -0.64, "r²SCAN+rVV10 with spin–orbit coupling": -0.72}, "notes_on_the_results": {"caution": ["In HSE06 and the screened hybrid the perfect sheet's own level for trapped electrons is deeper than this one or within 0.2 eV of it, so in this step the defect holds them little better, if at all. At the charge -1 the carrier is lower when spread over the cell in HSE06 and r²SCAN+rVV10, where a higher state that holds it is counted. In HSE06 the charge -1 is never the lowest (negative U)."]}}, {"transition": "(-1/-2)", "caution": "Some of these results are doubtful; see the notes after them.", "from_the_vacuum_eV": {"HSE06": -3.54, "screened hybrid": -3.57, "r²SCAN+rVV10": -3.49, "r²SCAN+rVV10 with spin–orbit coupling": -3.5}, "above_the_valence_band_eV": {"HSE06": 1.67, "screened hybrid": 2.1, "r²SCAN+rVV10": 1.46, "r²SCAN+rVV10 with spin–orbit coupling": 1.46}, "below_the_conduction_band_eV": {"HSE06": 0.56, "screened hybrid": 0.98, "r²SCAN+rVV10": 0.41, "r²SCAN+rVV10 with spin–orbit coupling": 0.32}, "notes_on_the_results": {"caution": ["At the charge -1 the carrier is lower when spread over the cell in HSE06 and r²SCAN+rVV10, where a higher state that holds it is counted. In HSE06 the charge -1 is never the lowest (negative U)."]}}, {"transition": "(+2/0)", "from_the_vacuum_eV": {"HSE06": -5.03, "screened hybrid": -5.17, "r²SCAN+rVV10": -5.1, "rev-vdW-DF2": -4.96, "r²SCAN+rVV10 with spin–orbit coupling": -5.11}, "above_the_valence_band_eV": {"HSE06": 0.18, "screened hybrid": 0.5, "r²SCAN+rVV10": -0.14, "rev-vdW-DF2": -0.16, "r²SCAN+rVV10 with spin–orbit coupling": -0.15}, "below_the_conduction_band_eV": {"HSE06": 2.05, "screened hybrid": 2.58, "r²SCAN+rVV10": 2.01, "rev-vdW-DF2": 1.67, "r²SCAN+rVV10 with spin–orbit coupling": 1.94}}, {"transition": "(0/-2)", "from_the_vacuum_eV": {"HSE06": -2.96, "screened hybrid": -3.01, "r²SCAN+rVV10": -2.97, "rev-vdW-DF2": -3.06, "r²SCAN+rVV10 with spin–orbit coupling": -2.98}, "above_the_valence_band_eV": {"HSE06": 2.25, "screened hybrid": 2.66, "r²SCAN+rVV10": 1.98, "rev-vdW-DF2": 1.73, "r²SCAN+rVV10 with spin–orbit coupling": 1.98}, "below_the_conduction_band_eV": {"HSE06": -0.02, "screened hybrid": 0.42, "r²SCAN+rVV10": -0.11, "rev-vdW-DF2": -0.23, "r²SCAN+rVV10 with spin–orbit coupling": -0.2}, "notes_on_the_results": {"caution": ["In HSE06 and the screened hybrid the perfect sheet's own level for trapped electrons is deeper than this one or within 0.2 eV of it, so in this step the defect holds them little better, if at all."]}}], "agreement_of_the_methods": "HSE06, r²SCAN+rVV10 and rev-vdW-DF2 disagree on the sign of the formation energy from the elements, and span 0.40 eV, or 138% of the largest. HSE06, screened hybrid, r²SCAN+rVV10 and rev-vdW-DF2 agree on its charge at mid-gap. From the vacuum, the 4 functionals' (+2/+1) levels span 0.16 eV, or 7% of HSE06's gap. From the vacuum, the 4 functionals' (+1/0) levels span 0.28 eV, or 13% of HSE06's gap. From the vacuum, the 3 functionals' (0/-1) levels span 0.07 eV, or 3% of HSE06's gap. From the vacuum, the 3 functionals' (-1/-2) levels span 0.08 eV, or 4% of HSE06's gap. From the vacuum, the 4 functionals' (+2/0) levels span 0.21 eV, or 9% of HSE06's gap. From the vacuum, the 4 functionals' (0/-2) levels span 0.10 eV, or 4% of HSE06's gap.", "states": [{"charge": 2, "method": "HSE06", "net_spin_μB": 0, "structure": "One In lies 0.72 Å inwards and 0.56 Å sideways from a site of Sn, with 5 S at 2.46, 2.50, 2.56, 2.71 and 2.74 Å. One H lies 0.33 Å beyond the sheet's outer plane of atoms, leaning from its nearest atom, with 1 S at 1.35 Å. Of the host's atoms, these have drawn together: S–Sn from 3.37 to 2.79 Å. Of the host's atoms, these have drawn apart: S–Sn from 2.66 to 3.57 Å. The sheet bends by 0.3 Å across the cell. The In and the H are 3.24 Å apart.", "Bader_charges_e": ["In +1.38", "H +0.01"], "one_electron_levels_in_the_gap_eV": {"HSE06": ["2.08: empty, 46% on Sn, 39% on S, 14% on In"], "r²SCAN+rVV10 with spin–orbit coupling": ["1.59 (×2): empty"]}, "charge_correction_eV": 2.03, "nearest_atoms": ["In 0.77 1.30 0.46", "H -0.77 -1.30 1.64", "S -1.30 -0.43 0.75", "S 2.38 -0.53 0.99", "S 0.66 1.45 -2.00", "S -0.98 3.13 0.87", "S 2.54 3.39 0.66", "Sn 0.58 -3.77 1.43", "Sn -1.39 -1.59 -1.70", "Sn -3.34 -3.70 1.48", "S 0.58 -3.16 -1.08", "Sn -1.42 3.14 -1.72", "Sn 2.76 3.14 -1.96", "Sn -3.60 1.18 1.41", "Sn 2.56 -1.39 -1.51", "Sn 4.58 1.00 1.27", "Sn 0.67 5.19 1.22"], "next_states_found": [{"higher_by_eV": {"HSE06": 0.04}, "net_spin_μB": 0, "structure": "One In lies 0.76 Å inwards and 0.47 Å sideways from a site of Sn, with 4 S at 2.44, 2.48, 2.50 and 2.56 Å. One H lies 0.45 Å beyond the sheet's outer plane of atoms, leaning from its nearest atom, with 1 S at 1.35 Å. Of the host's atoms, these have drawn apart: S–Sn from 2.66 to 3.46 Å. The sheet bends by 0.3 Å across the cell. The In and the H are 3.06 Å apart."}, {"higher_by_eV": {"HSE06": 0.11}, "net_spin_μB": 0, "structure": "One In lies 0.74 Å inwards and 0.32 Å sideways from a site of Sn, with 4 S at 2.46, 2.49, 2.53 and 2.62 Å. One H lies 1.07 Å beyond the sheet's outer plane of atoms, in line with a site of S on the sheet's far side along the normal, with 1 Sn at 1.69 Å. Of the host's atoms, these have drawn together: S–Sn from 3.37 to 2.79 Å. Of the host's atoms, these have drawn apart: S–Sn from 2.66 to 3.66 Å. The sheet bends by 0.3 Å across the cell. The In and the H are 4.16 Å apart."}]}, {"charge": 1, "method": "HSE06", "net_spin_μB": 1, "structure": "One In lies 0.22 Å inwards and 0.45 Å sideways from a site of Sn, with 4 S at 2.54, 2.61, 2.79 and 2.87 Å. One H lies 0.47 Å beyond the sheet's outer plane of atoms, in line with a site of Sn on the sheet's far side along the normal, with 1 S at 1.35 Å. The In and the H are 3.37 Å apart.", "largest_moments_μB": ["In 0.49", "S 0.10", "S 0.08", "S 0.07", "S 0.06"], "Bader_charges_e": ["In +1.01", "H -0.01"], "one_electron_levels_in_the_gap_eV": {"HSE06": ["0.36: up, filled, 48% on S, 37% on In, 14% on Sn", "1.52: down, empty, 42% on In, 42% on S, 14% on Sn"], "r²SCAN+rVV10 with spin–orbit coupling": ["0.30: filled", "1.12: empty"]}, "charge_correction_eV": 0.52, "nearest_atoms": ["In 1.02 1.29 1.16", "H -1.02 -1.29 1.90", "S -1.22 -0.35 0.95", "S 0.76 1.54 -1.35", "S 2.74 -0.68 1.13", "S 2.70 3.61 0.94", "Sn 0.74 -3.61 1.48", "Sn -3.21 -3.58 1.49", "S -1.20 3.65 1.00", "Sn -1.24 -1.37 -1.54", "Sn -3.47 1.27 1.50", "Sn 4.78 1.00 1.42", "S 0.72 -2.99 -1.01", "Sn 2.79 3.21 -1.62", "Sn 2.74 -1.22 -1.40"], "next_states_found": [{"higher_by_eV": {"HSE06": 0.1}, "net_spin_μB": 1, "structure": "One In lies 0.27 Å inwards and 0.22 Å sideways from a site of Sn, with 3 S at 2.53, 2.62 and 2.71 Å. One H lies 1.07 Å beyond the sheet's outer plane of atoms, in line with a site of S on the sheet's far side along the normal, with 1 Sn at 1.69 Å. The In and the H are 4.56 Å apart."}]}, {"charge": 0, "method": "HSE06", "net_spin_μB": 0, "structure": "One In lies 0.15 Å inwards and 0.22 Å sideways from a site of Sn, with 1 H at 1.71 Å and 3 S at 2.49 and 2.54 (×2) Å. One H lies 1.36 Å outwards and 0.58 Å sideways from a site of Sn, with 1 In at 1.71 Å. The In and the H are 1.71 Å apart.", "Bader_charges_e": ["In +1.27", "H -0.31"], "one_electron_levels_in_the_gap_eV": {"HSE06": [], "r²SCAN+rVV10 with spin–orbit coupling": []}, "nearest_atoms": ["In 0.00 -0.40 1.30", "H 0.00 0.40 2.81", "S 0.00 0.34 -1.08", "S -2.02 -1.93 1.10", "S 2.02 -1.93 1.10", "S 2.00 2.54 1.04", "S -2.00 2.54 1.04", "Sn -1.99 -2.42 -1.43", "Sn 2.00 -2.41 -1.43", "Sn 3.97 -0.15 1.46", "Sn -3.97 -0.14 1.46"], "next_states_found": [{"higher_by_eV": {"HSE06": 0.74}, "net_spin_μB": 0, "structure": "One In lies 0.57 Å outwards and 0.42 Å sideways from a site of Sn, with 3 S at 2.86, 2.97 and 3.06 Å. One H lies 0.33 Å beyond the sheet's outer plane of atoms, leaning from its nearest atom, with 1 S at 1.35 Å. The sheet bends by 0.1 Å across the cell. The In and the H are 4.01 Å apart."}]}, {"charge": -1, "method": "HSE06", "net_spin_μB": 1, "structure": "One In lies 0.22 Å sideways from a site of Sn, with 1 H at 1.92 Å and 3 S at 2.58, 2.74 and 2.76 Å. One H lies 0.68 Å beyond the sheet's outer plane of atoms, bridging two atoms, with 1 In at 1.92 Å and 1 Sn at 2.02 Å. Of the host's atoms, these have drawn apart: S–Sn from 2.66 to 3.13 Å. The sheet bends by 0.3 Å across the cell. The In and the H are 1.92 Å apart.", "largest_moments_μB": ["In 0.40", "Sn 0.16", "S 0.12", "H 0.06", "S 0.05"], "Bader_charges_e": ["In +0.94", "H -0.38"], "one_electron_levels_in_the_gap_eV": {"HSE06": ["0.87: up, filled, 33% on S, 32% on In, 23% on Sn, 12% on H", "1.83: down, empty, 32% on S, 29% on In, 29% on Sn, 10% on H"], "r²SCAN+rVV10 with spin–orbit coupling": ["0.78: filled", "1.43: empty"]}, "charge_correction_eV": 0.51, "nearest_atoms": ["In 0.83 -0.34 1.69", "H -0.83 0.34 2.37", "Sn -2.69 -0.33 1.96", "S 0.84 0.35 -0.79", "S 2.95 -2.04 1.27", "S -1.08 2.84 1.24", "S -1.08 -2.29 1.27", "S 2.85 2.61 1.28", "S -2.93 0.28 -0.52", "Sn 4.84 -0.24 1.64", "Sn 2.82 2.04 -1.21", "Sn -1.10 2.05 -1.20"], "next_states_found": [{"higher_by_eV": {"HSE06": 0.15}, "net_spin_μB": 1, "structure": "One In lies 0.46 Å outwards and 0.05 Å sideways from a site of Sn, with 3 S at 2.87 and 2.96 (×2) Å. One H lies 1.63 Å beyond the sheet's outer plane of atoms, in line with a site of Sn along the normal, with 1 Sn at 1.79 Å. The sheet bends by 0.2 Å across the cell. The In and the H are 5.72 Å apart."}]}, {"charge": -2, "method": "HSE06", "net_spin_μB": 0, "structure": "One In lies 0.59 Å outwards and 0.09 Å sideways from a site of Sn, with 1 S at 2.77 Å. From it, that site's other neighbours are 2 S at 3.13 and 3.20 Å. One H lies 0.56 Å beyond the sheet's outer plane of atoms, leaning from its nearest atom, with 1 Sn at 1.84 Å. Of the host's atoms, these have drawn apart: S–Sn from 2.66 to 3.31 Å. The sheet bends by 0.7 Å across the cell. The In and the H are 2.15 Å apart.", "Bader_charges_e": ["In +0.61", "H -0.44"], "one_electron_levels_in_the_gap_eV": {"HSE06": ["0.32: filled, 35% on S, 32% on Sn, 23% on In, 10% on H"], "r²SCAN+rVV10 with spin–orbit coupling": ["0.27 (×2): filled"]}, "charge_correction_eV": 2.09, "nearest_atoms": ["In 1.03 -0.31 2.52", "H -1.03 0.31 2.56", "S 0.98 0.16 -0.21", "Sn -2.64 -0.54 2.37", "S -0.92 2.81 1.53", "S -1.04 -2.49 1.64", "S 3.23 -2.35 1.42", "S -2.84 0.14 -0.12", "S 3.02 2.61 1.51", "Sn -0.92 1.79 -0.83", "Sn 2.85 1.83 -0.93", "Sn -0.97 -2.37 -0.90", "Sn 3.02 -2.42 -1.09"]}], "lowest_neutral_shapes_of_the_search": [{"method": "r²SCAN+rVV10, roughly, in the small cell", "above_the_lowest_eV": 0.0, "net_spin_μB": 0, "structure": "One In lies 0.17 Å inwards and 0.15 Å sideways from a site of Sn, with 1 H at 1.71 Å and 3 S at 2.49 and 2.56 (×2) Å. One H lies 1.38 Å outwards and 0.56 Å sideways from a site of Sn, with 1 In at 1.71 Å. The In and the H are 1.71 Å apart."}, {"method": "r²SCAN+rVV10, roughly, in the small cell", "above_the_lowest_eV": 0.56, "net_spin_μB": 0, "structure": "One In lies 0.78 Å outwards and 0.11 Å sideways from a site of Sn, with 2 S at 2.80 and 2.82 Å. From it, that site's other neighbours are 1 S at 3.66 Å. One H lies 1.22 Å beyond the sheet's outer plane of atoms, in line with a site of S along the normal, with 1 S at 1.34 Å. The In and the H are 4.95 Å apart."}, {"method": "r²SCAN+rVV10, roughly, in the small cell", "above_the_lowest_eV": 0.82, "net_spin_μB": 0, "structure": "One In lies 0.54 Å outwards and 0.38 Å sideways from a site of Sn, with 3 S at 2.86, 2.95 and 3.00 Å. One H lies 0.26 Å beyond the sheet's outer plane of atoms, leaning from its nearest atom, with 1 S at 1.36 Å. The In and the H are 3.96 Å apart."}, {"method": "r²SCAN+rVV10, roughly, in the small cell", "above_the_lowest_eV": 0.84, "net_spin_μB": 0, "structure": "One In lies 0.39 Å outwards and 0.65 Å sideways from a site of Sn, with 2 S at 2.79 and 2.83 Å. From it, that site's other neighbours are 2 S at 3.03 and 3.66 Å. One H lies 0.10 Å beyond the sheet's outer plane of atoms, leaning from its nearest atom, with 1 S at 1.36 Å. The In and the H are 2.34 Å apart."}], "run_times": ["r²SCAN+rVV10 single point in our DFT code (48 atoms): 20 s on 4 vCPUs (AMD EPYC).", "r²SCAN+rVV10 rough relaxations of the search, up to eight in turn, in our DFT code, 20 runs (49 atoms): 128 to 1,512 s each on 4 vCPUs (AMD EPYC 9755, AMD EPYC 9845).", "relaxations with a learned potential, and not DFT (49 atoms): 3 s on one shared H100.", "r²SCAN+rVV10 single point in our DFT code, 7 runs (100 to 101 atoms): 44 to 228 s each on 16 vCPUs (AMD EPYC, AMD EPYC 9755).", "r²SCAN+rVV10 relaxation in our DFT code, 15 runs (101 atoms): 156 to 506 s each on 16 vCPUs (AMD EPYC 9755).", "HSE06 single point in our DFT code (100 atoms): 16 s on one H200.", "HSE06 relaxation in our DFT code, 19 runs (101 atoms): 13 to 53 s each on one H100.", "HSE06 search for a lower electronic state in our DFT code, 7 runs (101 atoms): 36 to 51 s each on one H100.", "r²SCAN+rVV10 search for a lower electronic state in our DFT code, 7 runs (101 atoms): 307 to 573 s each on 16 vCPUs (AMD EPYC 9755).", "screened hybrid single point in our DFT code (100 atoms): 37 s on one H200.", "screened hybrid single point with a search for a lower electronic state in our DFT code, 5 runs (101 atoms): 51 to 125 s each on one H100.", "rev-vdW-DF2 single point in our DFT code (100 atoms): 46 s on 16 vCPUs (AMD EPYC).", "rev-vdW-DF2 relaxation with a search for a lower electronic state in our DFT code, 5 runs (101 atoms): 216 to 954 s each on 16 vCPUs (AMD EPYC 9755).", "r²SCAN+rVV10 spin–orbit single point in our DFT code (100 atoms): 11 s on one H200.", "r²SCAN+rVV10 spin–orbit single point with a search for a lower electronic state in our DFT code, 5 runs (101 atoms): 13 to 37 s each on one H100."]}